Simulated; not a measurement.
{"material": "AlN with Sr on 8.33% of the cation sites and Zr on 8.33% of the cation sites, stress-free", "series": ["AlN with 4 X on cation sites and 4 Zr on cation sites, in a cell of 48 formula units, stress-free: the element X changes", "AlN with 4 Sr on cation sites and 4 X on cation sites, in a cell of 48 formula units, stress-free: the element X changes", "AlN with n Sr on cation sites and n Zr on cation sites, in a cell of 48 formula units, stress-free: the number n changes"], "method": "Plane-wave PAW DFT in our DFT code, with static nuclei, in a neutral periodic cell of 48 formula units, Al40Sr4Zr4N48. Structures were searched with the learned potential PET-MAD, which also proposed the steps, and relaxed on r²SCAN+rVV10's forces at the k-point (¼, ¼, ¼). Values in r²SCAN, PBEsol and LDA are each relaxed again in that functional, on its own lattice, and HSE06's are single points on the r²SCAN+rVV10 structures. Energies, gaps and charges are taken on four k-points that include Γ, after a search for lower electronic states, which also tries spin in the main method, and in the others if the gap is narrow. A gap is between the last filled and the first empty level there, a defect's included. The smooth cutoff is centred at 570 eV, or 510 eV in HSE06. The cell's size and c/a are free, and it keeps its hexagonal or cubic shape. The cations are in one fixed quasi-random arrangement. Coordinations are Hoppe's effective ones, with their weighted bond lengths. The layered structure is the wurtzite's own cell, relaxed with each column's mean buckling held at zero, so it needn't be a minimum. Rock salt and zinc blende have a quasi-random arrangement of their own. Two cells' levels are lined up by the mean electrostatic potential at their N atoms. There is no vibrational, surface or interface energy.", "known_errors": ["The checks against measurements give mean differences, for r²SCAN+rVV10 unless another method is named. Our marks were set beforehand. A value's is in brackets, and changes between compositions or stresses have to be within 50% of their size, with 80% going the right way.", "The lattice constant a, against AlScN and GaScN films: 0.8% off on 13 values (mark 1%); the changes are 31% off; 9 of 9 go the right way. This met our marks.", "The ratio c/a, against AlScN, AlBN, GaScN and ZnMgO films: 0.9% off on 20 values (mark 1.5%); the changes are 33% off; 12 of 12 go the right way. This met our marks.", "The HSE06 gap, against AlScN, AlBN, AlYN and ZnMgO films: 12% off on 13 values (mark 10%); the changes are 39% off; 7 of 8 go the right way. This missed our marks.", "The dopant's share past which rock salt is lower than wurtzite, against where it first appears in films: 33% off on 4 values (mark 25%). This missed our marks. It's 49% against 35 to 40% in AlScN, 37% against 58% in ZnMgO, and 19% against 30% in AlCrN.", "Other dopants weren't checked, nor the effects of vacancies or strain.", "VASP's r²SCAN+rVV10 differs by 1% on 7 energies (of 339 meV per formula unit on average).", "In undoped crystals, on 33 energies (of 350 meV per formula unit on average), the differences from the RPA are 3% for r²SCAN+rVV10, 5% for r²SCAN, 9% for PBEsol, 6% for LDA and 4% for HSE06.", "A doped cell's stress-free phases are searched twice, the second time harder. So a lower form may remain.", "Another quasi-random arrangement of the dopants changed 36 energies between phases by 5% on average, and 27 meV per formula unit at most."], "energy_over_the_wurtzite_phase_meV_per_formula_unit": {"layered hexagonal (held flat)": {"r²SCAN+rVV10": 262.8, "r²SCAN": 271.2, "PBEsol": 216.3, "LDA": 216.5, "HSE06": 256.0, "methods_agree_on_the_sign": "yes"}, "rock salt": {"r²SCAN+rVV10": 385.2, "r²SCAN": 422.7, "PBEsol": 287.9, "LDA": 281.0, "HSE06": 382.1, "methods_agree_on_the_sign": "yes"}, "zinc blende": {"r²SCAN+rVV10": 51.2, "r²SCAN": 51.5, "PBEsol": 49.1, "LDA": 49.7, "HSE06": 56.0, "methods_agree_on_the_sign": "yes"}}, "lowest_of_these": {"r²SCAN+rVV10": "wurtzite", "r²SCAN": "wurtzite", "PBEsol": "wurtzite", "LDA": "wurtzite", "HSE06": "wurtzite"}, "changes": {"from": "AlN, stress-free", "the layered hexagonal (held flat) phase's energy over the wurtzite phase's, in meV per formula unit": {"r²SCAN+rVV10": 45.4, "r²SCAN": 43.8, "PBEsol": 31.6, "LDA": 35.3, "HSE06": 40.1, "methods_agree_on_the_sign": "yes"}, "the rock salt phase's energy over the wurtzite phase's, in meV per formula unit": {"r²SCAN+rVV10": 84.3, "r²SCAN": 80.5, "PBEsol": 79.2, "LDA": 87.0, "HSE06": 91.7, "methods_agree_on_the_sign": "yes"}, "the zinc blende phase's energy over the wurtzite phase's, in meV per formula unit": {"r²SCAN+rVV10": 3.3, "r²SCAN": 3.2, "PBEsol": 4.6, "LDA": 4.6, "HSE06": 3.7, "methods_agree_on_the_sign": "yes"}, "the wurtzite phase's gap, in eV": {"r²SCAN+rVV10": -2.41, "r²SCAN": -2.4, "PBEsol": -1.98, "LDA": -2.31, "HSE06": -2.33, "methods_agree_on_the_sign": "yes"}, "the wurtzite phase's last filled and first empty levels, in eV": {"HSE06": [0.92, -1.41]}}, "phases": {"wurtzite": {"search": "PET-MAD relaxed 51 starts, of which 51 kept this phase, and r²SCAN+rVV10 refined 2.", "r²SCAN+rVV10": {"a_A": 3.219, "c_A": 5.093, "c_over_a": 1.582, "mean_u": 0.3851, "least_and_most_buckling_of_a_column_A": [0.21, 0.72], "volume_per_cation_site_A3": 22.85, "by_element": {"Al": {"coordination": 3.9, "bond_A": 1.906, "bader_charge_e": 2.49}, "Sr": {"coordination": 4.1, "bond_A": 2.375, "bader_charge_e": 1.42}, "Zr": {"coordination": 4.1, "bond_A": 2.076, "bader_charge_e": 2.3}, "N": {"coordination": 3.6, "bond_A": 1.92, "bader_charge_e": -2.38}}}, "r²SCAN": {"a_A": 3.223, "c_A": 5.102}, "PBEsol": {"a_A": 3.225, "c_A": 5.092}, "LDA": {"a_A": 3.2, "c_A": 5.05}, "gap_eV": {"r²SCAN+rVV10": 2.48, "r²SCAN": 2.5, "PBEsol": 2.13, "LDA": 2.11, "HSE06": 3.3}}, "layered hexagonal (held flat)": {"r²SCAN+rVV10": {"a_A": 3.407, "c_A": 4.352, "c_over_a": 1.277, "mean_u": 0.5, "least_and_most_buckling_of_a_column_A": [0.0, 0.0], "volume_per_cation_site_A3": 21.88, "by_element": {"Al": {"coordination": 4.2, "bond_A": 1.952, "bader_charge_e": 2.5}, "Sr": {"coordination": 4.9, "bond_A": 2.35, "bader_charge_e": 1.38}, "Zr": {"coordination": 4.8, "bond_A": 2.117, "bader_charge_e": 2.33}, "N": {"coordination": 4.0, "bond_A": 1.969, "bader_charge_e": -2.4}}}, "r²SCAN": {"a_A": 3.411, "c_A": 4.362}, "PBEsol": {"a_A": 3.419, "c_A": 4.332}, "LDA": {"a_A": 3.393, "c_A": 4.291}, "gap_eV": {"r²SCAN+rVV10": 2.25, "r²SCAN": 2.27, "PBEsol": 1.9, "LDA": 1.88, "HSE06": 2.99}, "last_filled_and_first_empty_levels'_shifts_from_the_wurtzite_phase_eV": {"HSE06": [0.49, 0.18]}}, "rock salt": {"search": "PET-MAD relaxed 51 starts, of which 51 kept this phase, and r²SCAN+rVV10 refined 2.", "r²SCAN+rVV10": {"a_A": 4.246, "volume_per_cation_site_A3": 19.14, "by_element": {"Al": {"coordination": 5.2, "bond_A": 2.029, "bader_charge_e": 2.52}, "Zr": {"coordination": 5.7, "bond_A": 2.172, "bader_charge_e": 2.36}, "Sr": {"coordination": 5.9, "bond_A": 2.38, "bader_charge_e": 1.38}, "N": {"coordination": 5.0, "bond_A": 2.047, "bader_charge_e": -2.41}}}, "r²SCAN": {"a_A": 4.26}, "PBEsol": {"a_A": 4.238}, "LDA": {"a_A": 4.203}, "gap_eV": {"r²SCAN+rVV10": 2.49, "r²SCAN": 2.53, "PBEsol": 2.02, "LDA": 2.0, "HSE06": 3.22}, "last_filled_and_first_empty_levels'_shifts_from_the_wurtzite_phase_eV": {"HSE06": [0.02, -0.05]}}, "zinc blende": {"search": "PET-MAD relaxed 51 starts, of which 51 kept this phase, and r²SCAN+rVV10 refined 2.", "r²SCAN+rVV10": {"a_A": 4.505, "volume_per_cation_site_A3": 22.85, "by_element": {"Al": {"coordination": 4.0, "bond_A": 1.907, "bader_charge_e": 2.48}, "Zr": {"coordination": 4.0, "bond_A": 2.071, "bader_charge_e": 2.27}, "Sr": {"coordination": 4.0, "bond_A": 2.389, "bader_charge_e": 1.41}, "N": {"coordination": 3.7, "bond_A": 1.919, "bader_charge_e": -2.38}}}, "r²SCAN": {"a_A": 4.511}, "PBEsol": {"a_A": 4.511}, "LDA": {"a_A": 4.475}, "gap_eV": {"r²SCAN+rVV10": 2.29, "r²SCAN": 2.32, "PBEsol": 1.88, "LDA": 1.88, "HSE06": 3.02}, "last_filled_and_first_empty_levels'_shifts_from_the_wurtzite_phase_eV": {"HSE06": [-0.09, -0.37]}}}, "r²SCAN+rVV10_structure_of_the_wurtzite_phase": {"cell_A": [[9.657, 0.0, 0.0], [0.0, 11.151, 0.0], [0.0, 0.0, 10.186]], "fractional_positions": {"Al": "0.0014 0.9984 0.9985; 0.1625 0.2468 0.9947; 0.9995 0.1618 0.2467; 0.1584 0.4055 0.2489; 0.9956 0.9978 0.5012; 0.1557 0.2545 0.4984; 0.9952 0.1645 0.7475; 0.1585 0.4051 0.7476; 0.0086 0.5035 0.9926; 0.1575 0.7550 0.0067; 0.0013 0.6722 0.2552; 0.1576 0.9258 0.2493; 0.9937 0.5021 0.5092; 0.1526 0.7574 0.5012; 0.9969 0.6695 0.7487; 0.1556 0.9182 0.7569; 0.3287 0.9957 0.9920; 0.5005 0.2552 0.0077; 0.3300 0.1763 0.2422; 0.5072 0.4037 0.2429; 0.5051 0.2487 0.4915; 0.3303 0.1553 0.7551; 0.3268 0.4914 0.0236; 0.4978 0.7489 0.0032; 0.5056 0.9285 0.2591; 0.5104 0.7544 0.5071; 0.4982 0.9134 0.7534; 0.8305 0.2559 0.9870; 0.6697 0.1593 0.2590; 0.6731 0.9953 0.5038; 0.8349 0.2464 0.5039; 0.6642 0.1642 0.7374; 0.8393 0.4200 0.7518; 0.6675 0.5026 0.0014; 0.8456 0.7505 0.9933; 0.8395 0.9234 0.2596; 0.6785 0.5016 0.5086; 0.8382 0.7522 0.5087; 0.6781 0.6731 0.7496; 0.8426 0.9140 0.7472", "Sr": "0.3316 0.0175 0.4984; 0.5061 0.3977 0.7575; 0.3281 0.6623 0.7589; 0.6686 0.0084 0.9887", "Zr": "0.3262 0.6740 0.2345; 0.3292 0.4834 0.4734; 0.8438 0.4120 0.2468; 0.6737 0.6770 0.2495", "N": "0.9962 0.0042 0.1868; 0.1568 0.2483 0.1812; 0.9971 0.1639 0.4371; 0.1300 0.4108 0.4299; 0.9983 0.0054 0.6882; 0.1611 0.2412 0.6903; 0.9949 0.1663 0.9369; 0.1696 0.4139 0.9407; 0.0160 0.5108 0.1822; 0.1486 0.7633 0.1923; 0.9941 0.6616 0.4411; 0.1355 0.9075 0.4273; 0.0027 0.4998 0.6968; 0.1349 0.7665 0.6820; 0.0066 0.6638 0.9383; 0.1624 0.9156 0.9491; 0.3320 0.0052 0.1987; 0.5086 0.2399 0.1927; 0.3275 0.2240 0.4181; 0.5309 0.4127 0.4365; 0.3249 0.9913 0.7282; 0.4907 0.2043 0.6654; 0.3347 0.1703 0.9462; 0.4956 0.4240 0.9919; 0.3300 0.4815 0.2188; 0.5032 0.7690 0.1894; 0.3328 0.6782 0.4475; 0.5267 0.9048 0.4378; 0.3038 0.4720 0.6610; 0.5300 0.7597 0.6858; 0.3262 0.6592 0.0050; 0.4717 0.8958 0.9354; 0.6738 0.9993 0.2198; 0.8315 0.2376 0.1816; 0.6733 0.1647 0.4446; 0.8355 0.4142 0.4489; 0.6738 0.9970 0.7003; 0.8341 0.2538 0.6895; 0.6593 0.2126 0.9154; 0.8391 0.4241 0.9481; 0.6659 0.4989 0.1911; 0.8495 0.7599 0.1863; 0.6747 0.6644 0.4489; 0.8359 0.9133 0.4479; 0.6967 0.5154 0.6895; 0.8380 0.7511 0.6928; 0.6692 0.6683 0.9503; 0.8662 0.9012 0.9279"}}, "run_times": ["one phase's search with PET-MAD, and its r²SCAN+rVV10 relaxations in our DFT code, 6 runs (96 atoms): 124 to 275 s each on 8 vCPUs (AMD EPYC 9755, Intel Xeon).", "one route's r²SCAN+rVV10 relaxations and elastic bands in our DFT code, with starts and steps from PET-MAD (96 atoms): 766 s on 8 vCPUs (AMD EPYC 9755).", "r²SCAN+rVV10 single points in our DFT code, with a search for lower electronic states and Bader charges (96 atoms): 670 s on 8 vCPUs (AMD EPYC 9755).", "the phases, bands and saddle relaxed again in r²SCAN, in our DFT code, with steps from PET-MAD (96 atoms): 461 s on 8 vCPUs (AMD EPYC 9755).", "r²SCAN single points in our DFT code, with a search for lower electronic states (96 atoms): 375 s on 8 vCPUs (AMD EPYC 9755).", "the phases, bands and saddle relaxed again in PBEsol, in our DFT code, with steps from PET-MAD (96 atoms): 410 s on 8 vCPUs (AMD EPYC 9755).", "PBEsol single points in our DFT code, with a search for lower electronic states (96 atoms): 62 s on 8 vCPUs (AMD EPYC 9755).", "the phases, bands and saddle relaxed again in LDA, in our DFT code, with steps from PET-MAD (96 atoms): 327 s on 8 vCPUs (AMD EPYC 9755).", "LDA single points in our DFT code, with a search for lower electronic states (96 atoms): 80 s on 8 vCPUs (AMD EPYC 9755).", "HSE06 single points in our DFT code, with a search for lower electronic states (96 atoms): 34 s on one H100."]}